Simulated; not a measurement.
{"formula": "Ta5Ge3B", "space_group": "P6_3/mcm", "property": "Bader charges", "method": {"name": "r²SCAN, with Bader's analysis of the density", "program": "our DFT code", "known_error": "In our tests on over 100 crystals, our DFT code's and VASP's mean charges of an element differed by 0.01 e in the median, and by about 0.3 e at most, in perchlorates, where our DFT code's match a calculation with all the electrons."}, "notes": ["Sites are numbered by element in the order of the structure's list, and are given only where an element's atoms differ by 0.05 e or more.", "A Bader charge is not an oxidation state: in a salt it's usually smaller, and in an alloy it also counts how the atoms share the space.", "Our own script averages the atoms' charges, and gives any maximum of the density on a bond between two like atoms of a non-metal or metalloid to those atoms.", "Electrons between the atoms, as in an electride, count as an atom's unless the density has a maximum there.", "The values leave out spin–orbit coupling."], "values": {"mean_charges_e": {"Ta": 1.02, "Ge": -1.21, "B": -1.48}, "charges_of_unlike_sites_e": {"Ta1": 0.77, "Ta2": 1.19}, "mean_basin_volumes_Å3": {"Ta": 14.3, "Ge": 17.8, "B": 11.3}}, "structure": {"cell": {"a": 7.687, "c": 5.326}, "sites": [["Ta", "4d", "1/3", "2/3", 0], ["Ta", "6g", 0.244, 0, 0.25], ["Ge", "6g", 0.5984, 0, 0.25], ["B", "2b", 0, 0, 0]], "relaxed_in": "r²SCAN", "starting_structure": "a calculated one from the Materials Project"}, "ground_state": {"method": "r²SCAN", "program": "our DFT code", "energy_above_hull_meV_per_atom": 12, "magnetic_order": "none"}, "run_times": {"this_property": ["Our DFT code, r²SCAN single point with Bader charges (18 atoms, 490 k-points): 20 s on 16 vCPUs (AMD EPYC)."]}}